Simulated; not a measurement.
{"formula": "Ba2LaAlS5", "space_group": "Cmc2_1", "property": "phonon spectrum", "method": {"name": "harmonic phonons by finite displacements in r²SCAN+rVV10", "program": "The DFT code for the forces and phonopy 4.13 for the dynamical matrices, with our own scripts for the force constants, their interpolation and the sums", "known_error": "In our tests of r²SCAN on insulators without moments, the highest optical frequency at Γ, without any longitudinal shift, was typically 1.3% from the measured one (91 crystals) and the entropy at 298 K 1.2% (62), with nine in ten within about 6 and 4%, but one soft polar mode was 30% too low. Those tests had phonopy's usual interpolation, and not this one, which hasn't been tested against measurement. It's least sure for the softest sound waves, which it can make too stiff or too soft, and so for the displacements, above all in layers, chains or molecules."}, "notes": ["The force constants are from frozen waves at 6 distinct wavevectors, on a superlattice that is at least 8 Å across.", "The LO–TO splitting is from Born charges and ε∞ found by perturbation theory with r²SCAN.", "The optical frequencies at Γ are without the shift of the longitudinal modes.", "On a superlattice under 10 Å across the displacements may be off by 5% or more, since it has few of the long waves on which they rest.", "The sums over the modes are given whether or not the crystal survives to each temperature, and leave out anharmonicity and thermal expansion.", "An instability between the calculated wavevectors could be missed, as could a weak one to a uniform strain.", "The Debye temperature is that of a Debye spectrum with the same mean frequency, and can lie far from the usual one, which rests on the sound waves.", "Wavevectors q are in the reciprocal axes of the conventional cell. After ≡ comes the shortest equivalent one.", "The remaining notes are on the crystal's structure and ground state.", "The gap in r²SCAN+rVV10 is typically 20 to 30% too narrow, by our tests."], "values": {"has_imaginary_modes": false, "highest_frequency_cm-1": 504, "optical_frequencies_at_gamma_cm-1": [46, 47, 50, 59, 66, 69, 74, 75, 80, 84, 86, 92, 94, 96, 106, 111, 121, 124, 128, 137, 143, 158, 162, 178, 180, 185, 186, 190, 193, 204, 205, 205, 210, 215, 216, 217, 217, 237, 244, 247, 274, 277, 279, 283, 283, 293, 298, 399, 401, 486, 500], "highest_longitudinal_frequency_at_gamma_cm-1": 504, "frequencies_at_zone_boundary_cm-1": {"q = (0, 0, 1/2)": [26, 26, 36, 36, 47, 47, 61, 61, 69, 69, 73, 73, 81, 81, 99, 99, 107, 107, 118, 118, 126, 126, 140, 140, 160, 160, 179, 179, 185, 185, 191, 191, 205, 205, 213, 213, 217, 217, 222, 222, 244, 244, 272, 272, 277, 277, 283, 283, 300, 300, 401, 401, 498, 498], "q = (1, 0, 0) ≡ (0, 1, 0)": [27, 33, 42, 46, 47, 49, 63, 64, 67, 69, 75, 75, 77, 84, 87, 97, 99, 107, 117, 124, 127, 127, 139, 140, 159, 162, 179, 180, 185, 186, 194, 195, 204, 205, 206, 212, 216, 218, 223, 234, 240, 248, 261, 264, 281, 283, 283, 287, 294, 297, 410, 413, 487, 501], "q = (1, 0, 1/2) ≡ (0, 1, 1/2)": [32, 32, 49, 49, 52, 52, 56, 56, 67, 67, 77, 77, 83, 83, 88, 88, 107, 107, 116, 116, 126, 126, 141, 141, 159, 159, 180, 180, 185, 185, 194, 194, 205, 205, 210, 210, 217, 217, 227, 227, 252, 252, 258, 258, 282, 282, 283, 283, 297, 297, 409, 409, 495, 495], "q = (1/2, 1/2, 0)": [59, 60, 63, 65, 68, 70, 80, 82, 85, 85, 87, 87, 99, 109, 114, 117, 125, 130, 143, 147, 147, 152, 157, 160, 167, 171, 172, 172, 195, 196, 200, 202, 211, 214, 220, 226, 229, 231, 234, 235, 239, 243, 247, 248, 275, 276, 291, 293, 340, 342, 370, 370, 472, 474], "q = (1/2, 1/2, 1/2)": [59, 59, 64, 64, 70, 70, 81, 81, 84, 84, 88, 88, 102, 102, 118, 118, 126, 126, 146, 146, 150, 150, 159, 159, 169, 169, 172, 172, 196, 196, 201, 201, 213, 213, 222, 222, 230, 230, 234, 234, 242, 242, 247, 247, 276, 276, 292, 292, 341, 341, 370, 370, 473, 473]}, "dispersion_cm-1": {"(ζ, 0, 0)": {"ζ = 0": [0, 0, 0, 46, 47, 50, 59, 66, 69, 74, 75, 80, 84, 86, 92, 94, 96, 106, 111, 121, 128, 128, 137, 143, 158, 162, 180, 183, 185, 186, 190, 193, 204, 205, 210, 215, 215, 216, 217, 237, 244, 247, 247, 274, 277, 279, 283, 293, 298, 350, 399, 401, 486, 500], "ζ = 1/2*": [59, 60, 63, 65, 68, 70, 80, 82, 84, 84, 87, 87, 99, 109, 113, 117, 125, 130, 143, 147, 147, 152, 156, 162, 167, 170, 172, 173, 195, 197, 200, 202, 211, 215, 220, 225, 229, 231, 234, 235, 239, 243, 247, 247, 275, 276, 292, 293, 340, 342, 370, 370, 472, 474], "ζ = 1": [27, 33, 42, 46, 47, 49, 63, 64, 67, 69, 75, 75, 77, 84, 87, 97, 99, 107, 117, 124, 127, 127, 139, 140, 159, 162, 179, 180, 185, 186, 194, 195, 204, 205, 206, 212, 216, 218, 223, 234, 240, 248, 261, 264, 281, 283, 283, 287, 294, 297, 410, 413, 487, 501]}, "(0, ζ, 0)": {"ζ = 0": [0, 0, 0, 46, 47, 50, 59, 66, 69, 74, 78, 80, 84, 87, 92, 95, 97, 106, 111, 124, 125, 128, 137, 144, 162, 164, 178, 180, 185, 186, 190, 195, 204, 205, 205, 210, 215, 217, 217, 237, 239, 247, 259, 277, 278, 283, 283, 289, 293, 298, 401, 418, 486, 504], "ζ = 1/2*": [19, 24, 31, 41, 46, 54, 58, 64, 68, 74, 75, 78, 84, 85, 89, 94, 97, 108, 115, 124, 127, 127, 135, 144, 160, 163, 179, 180, 185, 186, 192, 194, 204, 205, 206, 211, 217, 218, 219, 237, 239, 247, 260, 270, 281, 283, 283, 288, 293, 297, 405, 416, 487, 502], "ζ = 1": [27, 33, 42, 46, 47, 49, 63, 64, 67, 69, 75, 75, 77, 84, 87, 97, 99, 107, 117, 124, 127, 127, 139, 140, 159, 162, 179, 180, 185, 186, 194, 195, 204, 205, 206, 212, 216, 218, 223, 234, 240, 248, 261, 264, 281, 283, 283, 287, 294, 297, 410, 413, 487, 501]}, "(0, 0, ζ)": {"ζ = 0": [0, 0, 0, 47, 47, 51, 59, 66, 69, 74, 75, 81, 84, 86, 94, 96, 100, 106, 114, 121, 124, 128, 137, 143, 158, 163, 178, 180, 185, 186, 190, 193, 205, 205, 210, 213, 216, 217, 217, 227, 244, 246, 268, 274, 278, 279, 283, 283, 298, 302, 399, 403, 497, 500], "ζ = 1/4*": [14, 19, 24, 39, 51, 51, 59, 66, 66, 72, 75, 76, 81, 84, 96, 101, 102, 107, 116, 120, 125, 127, 138, 142, 158, 162, 179, 180, 185, 185, 190, 192, 205, 205, 212, 213, 217, 217, 217, 226, 244, 245, 269, 274, 277, 278, 283, 283, 298, 302, 400, 402, 497, 499], "ζ = 1/2": [26, 26, 36, 36, 47, 47, 61, 61, 69, 69, 73, 73, 81, 81, 99, 99, 107, 107, 118, 118, 126, 126, 140, 140, 160, 160, 179, 179, 185, 185, 191, 191, 205, 205, 213, 213, 217, 217, 222, 222, 244, 244, 272, 272, 277, 277, 283, 283, 300, 300, 401, 401, 498, 498]}}, "density_of_states": {"bin_width_cm-1": 40, "percent_of_modes": [1, 15, 17, 12, 12, 17, 10, 5, 3, 3, 1, 2, 2]}, "mean_frequency_cm-1": 185, "mean_frequency_by_element_cm-1": {"Ba": 89, "La": 115, "Al": 304, "S": 214}, "debye_temperature_of_the_mean_frequency_K": 355, "widest_gap_cm-1": 54, "branch_groups": [{"branches": 50, "range_cm-1": [0, 350], "kinetic_energy_percent": {"S": 57, "Ba": 24, "La": 12}}, {"branches": 2, "range_cm-1": [370, 418], "kinetic_energy_percent": {"Al": 55, "S": 44}}, {"branches": 2, "range_cm-1": [472, 504], "kinetic_energy_percent": {"Al": 62, "S": 38}}], "zero_point_energy_meV_per_atom": 34.5, "vibrational_free_energy_meV_per_atom": {"50 K": 34, "100 K": 30, "200 K": 11, "298 K": -19, "600 K": -151, "1000 K": -385}, "vibrational_entropy_J_per_K_mol_atoms": {"50 K": 4.0, "100 K": 11.6, "200 K": 24.2, "298 K": 33.1, "600 K": 49.7, "1000 K": 62.3}, "isochoric_heat_capacity_J_per_K_mol_atoms": {"50 K": 7.2, "100 K": 14.9, "200 K": 21.1, "298 K": 23.0, "600 K": 24.4, "1000 K": 24.8}, "isochoric_specific_heat_at_298_K_J_per_g_K": 0.344, "mean_on_site_force_constant_N_per_m": {"Ba": 76, "La": 143, "Al": 176, "S": 98}, "rms_displacement_along_one_axis_at_298_K_Å": {"Ba": 0.104, "La": 0.096, "Al": 0.1, "S": 0.104}, "rms_displacement_along_one_axis_at_0_K_Å": {"Ba": 0.04, "La": 0.037, "Al": 0.054, "S": 0.055}, "rms_displacement_by_axis_at_298_K_Å": {"Ba": {"a": 0.089, "b": 0.116, "c": 0.106}, "La": {"a": 0.079, "b": 0.104, "c": 0.103}, "Al": {"a": 0.093, "b": 0.101, "c": 0.106}, "S": {"a": 0.095, "b": 0.109, "c": 0.107}}}, "structure": {"cell": {"a": 4.134, "b": 18.128, "c": 13.079}, "sites": [["Ba", "4a", 0, 0.1143, 0], ["Ba", "4a", 0, 0.1282, 0.3484], ["La", "4a", 0, 0.1989, 0.6514], ["Al", "4a", 0, 0.4487, 0.2668], ["S", "4a", 0, 0.0317, 0.6791], ["S", "4a", 0, 0.2954, 0.0054], ["S", "4a", 0, 0.3263, 0.3079], ["S", "4a", 0, 0.35, 0.6723], ["S", "4a", 0, 0.4938, 0.9145]], "relaxed_in": "r²SCAN+rVV10", "starting_structure": "a calculated one from the Alexandria database"}, "ground_state": {"method": "r²SCAN+rVV10", "program": "dft", "energy_above_hull_meV_per_atom": 45, "magnetic_order": "none"}, "notes_on_the_results": {"notes": ["For the interpolation, each force constant, apart from the dipoles' part, which is summed by Ewald's method, is shared among its pair's periodic images, with weights that fall as the seventh power of their distance, and the shares are then adjusted to meet Born and Huang's conditions of rotational invariance and zero stress. That leaves the modes at the superlattice's own wavevectors as they were calculated.", "The zone's boundary is listed only where a wave doubles the cell. The softest mode there has 46% of its kinetic energy on Ba, 25% on S and 25% on La, and moves the atoms mostly along b.", "The dispersion's lines are in the reciprocal axes of the conventional cell, and run from Γ up to the wave that doubles the primitive cell. A point with * is interpolated, which is least sure for the lowest branches, and can make a real mode imaginary, or an imaginary one real. At ζ = 0 the longitudinal modes have their shift for that direction. On a superlattice under 10 Å across, a low mode with * can be off by half or more, as one was in our test of HfVGe."]}, "run_times": {"this_property": ["r²SCAN+rVV10 single point, 145 runs: from 12 s (18 atoms, 64 k-points) to 40 s (36 atoms, 32 k-points) on 16 vCPUs (AMD EPYC), summing to 66 min.", "r²SCAN DFPT permittivity and Born charges with their ground state (18 atoms, 40 k-points, further k-points of its own for the field's response): 27 s on 16 vCPUs (AMD EPYC).", "phonopy, phonon spectrum and thermal properties from given force constants (18 atoms): 6 s on 4 vCPUs (Intel Xeon).", "phonopy, phonon spectrum and thermal properties from given force constants (18 atoms): 26 s on 1 vCPU (Intel Xeon).", "phonopy, phonon density of states from given force constants (18 atoms): 7 s on 1 vCPU (Intel Xeon).", "phonopy, phonon dispersion from given force constants (18 atoms): 1 s on 1 vCPU (Intel Xeon).", "Together these used 18 vCPU-hours."]}}